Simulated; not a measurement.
{"property": "core-level binding energies and their shifts (XPS)", "surface": "hydroxylated monoclinic HfO₂(-111), with 2.3 terminal OH and 2.3 bridging OH per nm²", "species": "What this step leaves on the surface.", "step": "Co-reactant's ligand exchange, on hydroxylated monoclinic HfO₂(-111), with 2.3 terminal OH and 2.3 bridging OH per nm²: first Ta(NtBu)(NEt₂)₃ binds at O–H and loses NEt₂ as HNEt₂; and in this step H₂O replaces the grafted group's NEt₂ with OH, releasing HNEt₂", "equation": "O–Ta(NtBu)(NEt₂)₂* + H₂O → O–Ta(NtBu)(NEt₂)(OH)* + HNEt₂", "notation": "A star marks what is bound to the surface. The atoms before a grafted atom count the surface's hydrogens that its ligands have taken, and it may be bonded to more. NtBu is tert-butylimido and NEt₂ is diethylamido.", "molecules": ["Ta(NtBu)(NEt₂)₃, (tert-butylimido)tris(diethylamido)tantalum (TBTDET)", "H₂O, water", "HNEt₂, diethylamine"], "structure_from": "r²SCAN+rVV10 in our DFT code relaxed it, after a search with a learned potential. In that functional the step's energy is -1.03 eV, where a negative one is downhill. That doesn't show that the step occurs, and the product may have lower forms.", "series": ["Core levels after a step on several surfaces: first Ta(NtBu)(NEt₂)₃ binds at X–H and loses NEt₂ as HNEt₂; and in this step H₂O replaces the grafted group's NEt₂ with OH, releasing HNEt₂, changing the surface"], "slab": "The slab was cut from the bulk crystal, with 3 trilayers, of which the lowest is held. Water was split on it, at places that were sought with the learned potential PET-MAD and ranked in r²SCAN+rVV10. Its back has the same ending, which is held too. Here its cell has 79 O, 36 Hf, 31 H, Ta, 8 C and 2 N in all, on 1.31 nm², which makes 0.76 of the added species per nm². A terminal OH can lean over to bridge two Hf at almost no change of energy, so an adsorbate can move it. On the like face of ZrO₂ every OH is bridging.", "definition": "A binding energy is the energy that takes one electron out of that atom's core shell, with the other electrons relaxed and the nuclei held, as in the main line of an X-ray photoelectron spectrum (XPS). It counts from the clean face's vacuum level, with the substrate's own lines held where they are on the clean face, as spectra are aligned in practice. A measured spectrum counts from the sample's Fermi level, and so lies several eV lower, so it's the distances between the lines here, the substrate's included, that compare with one. A shift is this line less the other, so that a positive one is a higher binding energy. Its initial-state part is the change in the depth of the shell's Kohn–Sham level without a hole, and its final-state part is the rest, which is negative where the hole is better screened. Satellites, multiplets and vibrations are left out.", "method": "Plane-wave PAW DFT in VASP 6.6.1, in r²SCAN, HSE06 and PBEsol, all on that one structure, with a cutoff of 450 eV, real-space projectors, Gaussian smearing of 0.05 eV, the Γ point, and the Coulomb kernel cut off across the vacuum. The PAW files are O, Hf_sv_GW, H, Ta_pv, C and N_GW. Each energy is the difference of two self-consistent total energies, with and without the hole (ΔSCF). The hole is spherical and has no spin, and the rest of the core is frozen. The runs have no spin. The electron leaves the slab. Our own classical correction turns the thin slab, with a hole in every cell, into a thick solid with one hole. It treats the hole as a charge in a layered dielectric (after Komsa and Pasquarello, Phys. Rev. Lett. 110, 095505, 2013), whose permittivity is the slab's own answer to a field in r²SCAN. With a hole the bands' fillings are held, with few or no empty bands, so VASP's warnings of too few bands and of their order are expected. The energy is minimised until a step gains under 3 meV, or for at most 16 steps (twice, if those still gain over 30), in PBEsol from the ground state's orbitals, and then in each other functional from the last one's. That aims at the state which grows out of the ground state, though where the hole pulls an empty level down, electrons can drift into it. Charges are Bader's, from critic2, and count the hole's own. They're only a rough guide to a shift, since a hole makes its atom's basin swell, and the border between two atoms of one element moves easily. So a species' gain of Bader electrons overstates what the hole draws from the slab, most of all where its atom is bonded to the surface. A bond here is a distance within about 0.4 Å of the sum of two covalent radii.", "scale": "The calculation gives only differences, so each functional is made to match one measured line of each element, which no shift depends on: Ta 4f7/2 at 21.6 eV from the Fermi level in tantalum (as given by the X-Ray Data Booklet), with HSE06 made to match r²SCAN on TaCl5 gas instead; O 1s at 539.9 eV in H2O gas (as given by Ozaki et al., 2016); N 1s at 405.52 eV in NH3 gas (as given by Jana and Herbert, 2023); C 1s at 290.84 eV in CH4 gas (as given by Wang and Chong, 2025); Hf 4f7/2 at 14.2 eV from the Fermi level in hafnium (as given by the X-Ray Data Booklet), with HSE06 made to match r²SCAN on HfCl4 gas instead. ", "known_errors": "Our lab check was on OH, water and small molecules on oxides, half of them on TiO₂. r²SCAN missed 14 measured shifts between two lines of one element in one sample by 0.30 eV on average, or 11% of their mean size (HSE06 by 0.31 eV and PBEsol by 0.29 eV), and by 1.1 at most, and had the right sign in 14 of the 14 of 0.2 eV or more. It missed 4 distances between lines of unlike elements by 0.34 eV on average, or 0.16% (HSE06 by 0.26 eV and PBEsol by 0.53 eV), and by 0.5 at most. That met our own marks. It had no case like this one, with such a species on this sort of substrate, so these values' errors may be larger. A transition metal's own line in a compound is less sure: r²SCAN missed 6 measured shifts of Ti, Cr, Fe and Co between gases by 0.45 eV on average, or 18% (HSE06 by 0.30 eV). The scale of Ta and Hf is set in a metallic crystal, and carries over to other materials less well. On such scales r²SCAN's binding energies of gases were off from measurements by -0.1 to +0.1 eV for Sn, -1.2 to -0.3 eV for Ti, -1.1 to -0.3 eV for Cr, +0.3 to +0.4 eV for Fe and +0.2 to +0.9 eV for Co (at most 0.3%), and no other element was tested. A distance between such a line and another element's has that error too, and shifts between like compounds should be surer. On the molecules by which we chose the PAW files, r²SCAN's shifts differed on average from those of all-electron PySCF, whose whole core relaxes, by 0.19 eV for Ta (6%; 3 molecules; 0.07 eV in the final-state part alone), 0.03 eV for O (2%; 8 molecules; 0.05 eV in the final-state part alone), 0.04 eV for N (1%; 8 molecules; 0.02 eV in the final-state part alone), 0.05 eV for C (1%; 10 molecules; 0.03 eV in the final-state part alone) and 0.04 eV for Hf (2%; 3 molecules; 0.25 eV in the final-state part alone). In tests on a few insulators and semiconductors, a line moved by 0.03 eV on average and 0.16 at most with the holes twice as far apart, at the same coverage (21 holes, in PBEsol); by 0.03 eV on average and 0.10 at most with a thicker slab (9 holes, in PBEsol); by 0.01 eV on average and 0.08 at most with a finer k-mesh (15 holes, in PBEsol); by 0.03 eV on average and 0.13 at most with a cutoff of 600 eV and exact projectors (9 holes, in r²SCAN). Between our thin slabs of one compound, the distance of the substrate's own lines from each other varies by up to about 0.4 eV (0.7 in SrTiO₃). No shift of a surface species from a free molecule was checked against measurements, and such a one also has the error of the face's vacuum level. The lines are for this coverage, and include the field of the species in the other cells. In three PBEsol tests outside metals, a quarter of the coverage moved a line by 0.14 to 0.37 eV, or 14 to 27% of the species' change to the vacuum level. A line also depends on its structure: bonds 0.02 Å shorter moved one molecule's Hf 4f by 0.22 eV.", "substrate": {"about": "Its own lines are of a hole on one atom near the clean slab's middle, which is only 5 Å under its outermost atoms, moved by their initial-state shifts to the mean of that element's atoms there.", "binding_energy_eV": {"Hf 4f7/2": {"r²SCAN": 21.33, "HSE06": 21.31, "PBEsol": 20.97}, "O 1s": {"r²SCAN": 535.2, "HSE06": 535.2, "PBEsol": 535.35}}, "standard_deviation_of_those_atoms'_levels_in_r²SCAN_eV": {"Hf": 0.05, "O": 0.21}, "electronic_permittivity_in_the_slab's_middle_in_r²SCAN": 4.5, "change_of_the_vacuum_level_from_the_clean_face's_in_r²SCAN_eV": -0.81}, "lines": [{"line": "Ta 4f7/2", "atom": "Ta1", "which_is": "Ta in C8H20N2OTa, bonded to 2 N and O, and to 2 O of the surface", "atoms_like_it_with_itself": 1, "bond_lengths_ang": {"N": [1.92, 2.0], "O": [2.05], "surface O": [1.85, 2.06]}, "height_over_the_clean_face's_outermost_heavy_atom_ang": 0.7, "binding_energy_eV": {"r²SCAN": 30.26, "HSE06": 30.23, "PBEsol": 29.79}, "shifts": [{"from": "free Ta(NtBu)(NEt2)3's Ta bonded to 4 N", "eV": {"r²SCAN": 1.43, "HSE06": 1.51, "PBEsol": 1.33}, "initial-state_part_in_r²SCAN_eV": 2.25, "final-state_part_in_r²SCAN_eV": -0.82}], "in_r²SCAN": {"bader_charge_without_and_with_the_hole_e": [2.65, 2.44], "species'_gain_of_bader_electrons_with_the_hole": 0.48, "correction_for_the_hole's_images_already_included_eV": 2.77}}, {"line": "O 1s", "atom": "O2", "which_is": "O in C8H20N2OTa, bonded to H and Ta, and to Hf of the surface", "atoms_like_it_with_itself": 1, "bond_lengths_ang": {"H": [0.96], "Ta": [2.05], "surface Hf": [2.22]}, "height_over_the_clean_face's_outermost_heavy_atom_ang": 0.3, "binding_energy_eV": {"r²SCAN": 537.18, "HSE06": 537.2, "PBEsol": 537.16}, "shifts": [{"from": "the substrate's own line", "eV": {"r²SCAN": 1.98, "HSE06": 2.0, "PBEsol": 1.81}, "initial-state_part_in_r²SCAN_eV": 1.01, "final-state_part_in_r²SCAN_eV": 0.97}, {"from": "free H2O's O bonded to 2 H", "eV": {"r²SCAN": -2.72, "HSE06": -2.7, "PBEsol": -2.74}, "initial-state_part_in_r²SCAN_eV": 0.64, "final-state_part_in_r²SCAN_eV": -3.36}], "in_r²SCAN": {"bader_charge_without_and_with_the_hole_e": [-1.29, -0.81], "species'_gain_of_bader_electrons_with_the_hole": 0.23, "correction_for_the_hole's_images_already_included_eV": 2.7}}, {"line": "N 1s", "atom": "N3", "which_is": "N in C8H20N2OTa, bonded to C and Ta, and to Hf of the surface", "atoms_like_it_with_itself": 1, "bond_lengths_ang": {"C": [1.49], "Ta": [1.92], "surface Hf": [2.23]}, "height_over_the_clean_face's_outermost_heavy_atom_ang": 0.6, "binding_energy_eV": {"r²SCAN": 401.49, "HSE06": 401.59, "PBEsol": 401.69}, "shifts": [{"from": "free Ta(NtBu)(NEt2)3's N bonded to C and Ta", "eV": {"r²SCAN": -0.07, "HSE06": -0.03, "PBEsol": -0.1}, "initial-state_part_in_r²SCAN_eV": 0.91, "final-state_part_in_r²SCAN_eV": -0.98}], "in_r²SCAN": {"bader_charge_without_and_with_the_hole_e": [-1.38, -1.22], "species'_gain_of_bader_electrons_with_the_hole": 0.31, "correction_for_the_hole's_images_already_included_eV": 2.74}}, {"line": "C 1s", "atom": "C4", "which_is": "C in C8H20N2OTa, bonded to N and 3 C", "atoms_like_it_with_itself": 1, "bond_lengths_ang": {"N": [1.49], "C": [1.53, 1.53, 1.54]}, "height_over_the_clean_face's_outermost_heavy_atom_ang": 1.8, "binding_energy_eV": {"r²SCAN": 290.64, "HSE06": 290.74, "PBEsol": 290.71}, "shifts": [{"from": "free Ta(NtBu)(NEt2)3's C bonded to N and 3 C", "eV": {"r²SCAN": -0.17, "HSE06": -0.15, "PBEsol": -0.22}, "initial-state_part_in_r²SCAN_eV": 0.78, "final-state_part_in_r²SCAN_eV": -0.95}], "in_r²SCAN": {"bader_charge_without_and_with_the_hole_e": [0.42, -0.67], "species'_gain_of_bader_electrons_with_the_hole": 0.19, "correction_for_the_hole's_images_already_included_eV": 2.88}}, {"line": "N 1s", "atom": "N5", "which_is": "N in C8H20N2OTa, bonded to 2 C and Ta", "atoms_like_it_with_itself": 1, "bond_lengths_ang": {"C": [1.46, 1.47], "Ta": [2.0]}, "height_over_the_clean_face's_outermost_heavy_atom_ang": 2.5, "binding_energy_eV": {"r²SCAN": 403.17, "HSE06": 403.26, "PBEsol": 403.34}, "shifts": [{"from": "free Ta(NtBu)(NEt2)3's N bonded to 2 C and Ta", "eV": {"r²SCAN": 0.36, "HSE06": 0.4, "PBEsol": 0.35}, "initial-state_part_in_r²SCAN_eV": 1.18, "final-state_part_in_r²SCAN_eV": -0.82}], "in_r²SCAN": {"bader_charge_without_and_with_the_hole_e": [-1.28, -1.2], "species'_gain_of_bader_electrons_with_the_hole": 0.24, "correction_for_the_hole's_images_already_included_eV": 2.93}}, {"line": "C 1s", "atom": "C6", "which_is": "C in C8H20N2OTa, bonded to 2 H, N and C", "atoms_like_it_with_itself": 2, "bond_lengths_ang": {"H": [1.09, 1.1], "N": [1.47], "C": [1.52]}, "height_over_the_clean_face's_outermost_heavy_atom_ang": 3.1, "binding_energy_eV": {"r²SCAN": 290.99, "HSE06": 291.05, "PBEsol": 290.99}, "shifts": [{"from": "free Ta(NtBu)(NEt2)3's C bonded to 2 H, N and C (the mean of 6 such atoms, at 290.82 eV in r²SCAN, which lie from 290.63 to 291.03)", "eV": {"r²SCAN": 0.16, "HSE06": 0.18, "PBEsol": 0.15}, "initial-state_part_in_r²SCAN_eV": 0.87, "final-state_part_in_r²SCAN_eV": -0.71}], "in_r²SCAN": {"bader_charge_without_and_with_the_hole_e": [0.39, -0.73], "species'_gain_of_bader_electrons_with_the_hole": 0.16, "range_of_the_like_atoms'_initial-state_shifts_from_this_one_eV": [0.0, 0.24], "correction_for_the_hole's_images_already_included_eV": 3.03}}, {"line": "C 1s", "atom": "C7", "which_is": "C in C8H20N2OTa, bonded to 3 H and C", "atoms_like_it_with_itself": 3, "bond_lengths_ang": {"H": [1.09, 1.09, 1.09], "C": [1.53]}, "height_over_the_clean_face's_outermost_heavy_atom_ang": 2.6, "binding_energy_eV": {"r²SCAN": 289.5, "HSE06": 289.54, "PBEsol": 289.49}, "shifts": [{"from": "free Ta(NtBu)(NEt2)3's C bonded to 3 H and C (the mean of 3 such atoms, at 289.68 eV in r²SCAN)", "eV": {"r²SCAN": -0.18, "HSE06": -0.17, "PBEsol": -0.24}, "initial-state_part_in_r²SCAN_eV": 0.62, "final-state_part_in_r²SCAN_eV": -0.8}], "in_r²SCAN": {"bader_charge_without_and_with_the_hole_e": [0.01, -1.09], "species'_gain_of_bader_electrons_with_the_hole": 0.16, "range_of_the_like_atoms'_initial-state_shifts_from_this_one_eV": [-0.1, 0.03], "correction_for_the_hole's_images_already_included_eV": 2.94}}, {"line": "C 1s", "atom": "C8", "which_is": "C in C8H20N2OTa, bonded to 3 H and C", "atoms_like_it_with_itself": 2, "bond_lengths_ang": {"H": [1.09, 1.09, 1.09], "C": [1.52]}, "height_over_the_clean_face's_outermost_heavy_atom_ang": 3.1, "binding_energy_eV": {"r²SCAN": 290.22, "HSE06": 290.26, "PBEsol": 290.22}, "shifts": [{"from": "free Ta(NtBu)(NEt2)3's C bonded to 3 H and C (the mean of 6 such atoms, at 290.05 eV in r²SCAN, which lie from 289.90 to 290.23)", "eV": {"r²SCAN": 0.17, "HSE06": 0.2, "PBEsol": 0.16}, "initial-state_part_in_r²SCAN_eV": 0.87, "final-state_part_in_r²SCAN_eV": -0.7}], "in_r²SCAN": {"bader_charge_without_and_with_the_hole_e": [0.01, -1.09], "species'_gain_of_bader_electrons_with_the_hole": 0.13, "range_of_the_like_atoms'_initial-state_shifts_from_this_one_eV": [0.0, 0.2], "correction_for_the_hole's_images_already_included_eV": 3.04}}, {"line": "Hf 4f7/2", "atom": "Hf9", "which_is": "surface Hf bonded to 6 O, and to O of the species", "atoms_like_it_with_itself": 1, "bond_lengths_ang": {"O": [2.04, 2.07, 2.1, 2.13, 2.21, 2.27], "species O": [2.22]}, "height_over_the_clean_face's_outermost_heavy_atom_ang": -1.8, "binding_energy_eV": {"r²SCAN": 21.42, "HSE06": 21.42, "PBEsol": 21.04}, "shifts": [{"from": "the substrate's own line", "eV": {"r²SCAN": 0.09, "HSE06": 0.11, "PBEsol": 0.07}, "initial-state_part_in_r²SCAN_eV": 0.03, "final-state_part_in_r²SCAN_eV": 0.06}], "in_r²SCAN": {"bader_charge_without_and_with_the_hole_e": [2.66, 2.82], "correction_for_the_hole's_images_already_included_eV": 2.48}}, {"line": "O 1s", "atom": "O10", "which_is": "surface O bonded to 3 Hf, and to Ta of the species", "atoms_like_it_with_itself": 1, "bond_lengths_ang": {"Hf": [2.21, 2.25, 2.26], "species Ta": [2.06]}, "height_over_the_clean_face's_outermost_heavy_atom_ang": -1.3, "binding_energy_eV": {"r²SCAN": 535.48, "HSE06": 535.52, "PBEsol": 535.6}, "shifts": [{"from": "the substrate's own line", "eV": {"r²SCAN": 0.27, "HSE06": 0.33, "PBEsol": 0.25}, "initial-state_part_in_r²SCAN_eV": 0.27, "final-state_part_in_r²SCAN_eV": 0.0}], "in_r²SCAN": {"bader_charge_without_and_with_the_hole_e": [-1.33, -0.82], "correction_for_the_hole's_images_already_included_eV": 2.59}}, {"line": "Hf 4f7/2", "atom": "Hf11", "which_is": "surface Hf bonded to 6 O, and to N of the species", "atoms_like_it_with_itself": 1, "bond_lengths_ang": {"O": [2.03, 2.15, 2.17, 2.18, 2.2, 2.25], "species N": [2.23]}, "height_over_the_clean_face's_outermost_heavy_atom_ang": -1.5, "binding_energy_eV": {"r²SCAN": 21.23, "HSE06": 21.22, "PBEsol": 20.88}, "shifts": [{"from": "the substrate's own line", "eV": {"r²SCAN": -0.1, "HSE06": -0.09, "PBEsol": -0.1}, "initial-state_part_in_r²SCAN_eV": -0.06, "final-state_part_in_r²SCAN_eV": -0.04}], "in_r²SCAN": {"bader_charge_without_and_with_the_hole_e": [2.64, 2.75], "correction_for_the_hole's_images_already_included_eV": 2.55}}, {"line": "O 1s", "atom": "O12", "which_is": "surface O bonded to Hf, and to Ta of the species", "atoms_like_it_with_itself": 1, "bond_lengths_ang": {"Hf": [2.1], "species Ta": [1.85]}, "hydrogen_bonds": ["accepted from O, 2.06 Å from the H"], "height_over_the_clean_face's_outermost_heavy_atom_ang": 0.0, "binding_energy_eV": {"r²SCAN": 535.53, "HSE06": 535.53, "PBEsol": 535.64}, "shifts": [{"from": "the substrate's own line", "eV": {"r²SCAN": 0.33, "HSE06": 0.33, "PBEsol": 0.3}, "initial-state_part_in_r²SCAN_eV": 0.38, "final-state_part_in_r²SCAN_eV": -0.05}], "in_r²SCAN": {"bader_charge_without_and_with_the_hole_e": [-1.19, -0.73], "correction_for_the_hole's_images_already_included_eV": 2.68}}], "agreement_of_the_functionals": {"shifts_whose_sign_they_agree_on": 10, "shifts_whose_sign_they_disagree_on": 0, "other_shifts_within_0.1_eV_of_zero_in_one_or_more": 3, "their_mean_span": "0.07 eV, or 11% of the shifts' mean size"}, "clean_face's_top_atoms'_binding_energies_in_r²SCAN_eV": ["O bonded to H and Hf, 0.0 Å deep: 535.96", "Hf bonded to 7 O, 1.9 Å deep: 21.28", "Hf bonded to 7 O, 2.2 Å deep: 21.59", "O bonded to H and 2 Hf, 0.6 Å deep: 536.22", "O bonded to 3 Hf, 1.3 Å deep: 534.75", "O bonded to 3 Hf, 1.2 Å deep: 535.15", "Hf bonded to 6 O, 1.9 Å deep: 21.52", "O bonded to 4 Hf, 2.8 Å deep: 535.51", "O bonded to 3 Hf, 2.0 Å deep: 534.75", "O bonded to 3 Hf, 1.7 Å deep: 535.11", "O bonded to 3 Hf, 3.2 Å deep: 535.19"], "structure": {"about": "In Å, with z along the outward normal. The atoms with lines are numbered, and the rest of the species and the slab's nearest atoms follow.", "cell_ang": [[11.87, 0.0, 0.0], [-4.945, 11.033, 0.0], [0.0, 0.0, 27.0]], "atoms": ["Ta1 0.00 0.00 0.00", "O2 1.10 -1.70 -0.34", "N3 0.73 1.78 -0.03", "C4 0.96 2.70 1.12", "N5 -0.29 -0.65 1.87", "C6 -1.65 -0.76 2.41", "C7 -0.35 2.87 1.90", "C8 -2.19 -2.18 2.43", "Hf9 0.92 -2.10 -2.52", "O10 0.46 0.00 -2.01", "Hf11 1.38 2.05 -2.15", "O12 -1.74 0.04 -0.63", "C 1.43 4.11 0.72", "C 2.05 2.10 2.01", "H 2.33 4.07 0.09", "H 1.71 4.65 1.63", "H 0.63 4.66 0.23", "H 2.22 2.72 2.89", "H 2.98 2.02 1.46", "H 1.75 1.10 2.35", "H -0.68 1.91 2.32", "H -1.13 3.25 1.24", "H -0.22 3.57 2.72", "C 0.78 -0.97 4.12", "C 0.73 -1.36 2.64", "H 1.65 -1.42 4.59", "H -0.10 -1.32 4.66", "H 0.85 0.11 4.23", "H 0.59 -2.45 2.56", "H 1.71 -1.14 2.19", "H -1.67 -0.33 3.42", "H -2.30 -0.13 1.80", "H -3.22 -2.19 2.79", "H -2.17 -2.62 1.43", "H -1.61 -2.83 3.10", "H 1.21 -2.41 0.30", "O 2.66 3.58 -2.56", "O 0.93 -2.26 -4.55", "H -2.67 -1.79 -0.88", "O 2.00 -3.86 -2.64", "Hf -1.66 0.43 -2.69", "O 2.92 -1.46 -2.50", "O -0.36 -3.66 -1.83", "O 2.36 1.02 -3.76", "O 0.30 3.91 -1.93", "O 3.21 1.17 -1.33", "O -0.39 1.99 -3.44", "O -1.16 -1.57 -3.26", "O 4.46 3.51 -0.64", "H 3.72 1.87 -0.87", "H 4.52 -3.91 -0.16", "O -3.61 -0.14 -2.64", "O -3.18 -2.51 -1.29", "H 2.94 -5.44 -0.93", "O -2.72 2.25 -2.45", "H 5.30 3.48 -0.17", "O 3.71 -3.86 -0.67", "Hf 1.56 5.40 -2.61", "Hf 4.00 -3.28 -2.62", "O 2.43 -6.20 -1.31"]}, "run_times": ["the ground state of a slab in VASP, in PBEsol and then r²SCAN and then HSE06, with its answer to a field (157 atoms): 3,590 s on 16 vCPUs (AMD EPYC).", "a core hole of a slab in VASP, in PBEsol and then r²SCAN and then HSE06, 12 runs (157 atoms): 2,166 to 4,877 s each on 16 vCPUs (AMD EPYC, Intel Xeon)."]}